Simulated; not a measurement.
{"formula": "AlAsO3", "space_group": "R-3", "property": "Seebeck coefficient against doping and temperature", "of": {"carriers": "holes"}, "method": {"name": "Boltzmann equation at a constant relaxation time, on r²SCAN's bands with spin–orbit coupling and without rVV10", "program": "The DFT code and BoltzTraP2 26.3.1", "known_error": "In our only tests with gaps over 1 eV in r²SCAN, on three oxides and TiCoSb, whose gaps reach 2.2 eV, it fell short of all 14 measured coefficients, typically by a third."}, "notes": ["BoltzTraP2 interpolated the bands from 266 k-points that symmetry leaves distinct, and misses further points near the edges by about 1 meV.", "Each mass is that of one parabolic band with as many holes and the same conductivity or Seebeck coefficient.", "The values without an axis are for grains of all orientations side by side.", "While one sign of carrier conducts, the coefficient depends on how the relaxation time changes with energy, and not on its length. The second set of values has scattering in proportion to the density of states, which in doped crystals missed measurements by more, nearly always falling short, and sometimes had the wrong sign.", "The highest power factor is sought among the dopings of 10¹⁷ to 10²¹ per cm³ that give the coefficient the carriers' own sign, and leave the Fermi level within 0.5 eV of the gap.", "Doping only moves the Fermi level in the static crystal's bands, which is crude at 10²¹ per cm³. Phonon drag and polarons are left out, and whether the crystal can be so doped or so heated isn't calculated.", "The remaining notes are on the crystal's structure and ground state.", "The gap in r²SCAN+rVV10 is typically 20 to 30% too narrow, by our tests."], "structure": {"cell": {"a": 4.748, "c": 18.953}, "sites": [["Al", "6c", 0, 0, 0.1668], ["As", "6c", 0, 0, 0.4013], ["O", "18f", 0.0004, 0.3375, 0.5548]], "relaxed_in": "r²SCAN+rVV10", "starting_structure": "a calculated one from the Alexandria database"}, "values": {"net_doping_per_cm3": [1e+18, 1e+19, 1e+20, 1e+21], "seebeck_coefficient_microvolt_per_K": {"300 K": [523, 327, 151, 51], "600 K": [630, 433, 243, 94], "900 K": [693, 495, 300, 129]}, "seebeck_coefficient_with_scattering_by_density_of_states_microvolt_per_K": {"300 K": [456, 261, 90, 20], "600 K": [552, 355, 166, 37], "900 K": [614, 416, 223, 62]}, "seebeck_coefficient_by_axis_microvolt_per_K": {"a": {"300 K": [527, 331, 156, 54], "600 K": [637, 440, 250, 96], "900 K": [697, 499, 304, 129]}, "c": {"300 K": [499, 302, 118, -68], "600 K": [570, 372, 176, 28], "900 K": [639, 441, 248, 132]}}, "conductivity_over_relaxation_time_1e18_per_ohm_m_s": {"300 K": [0.022, 0.22, 2.1, 13], "600 K": [0.018, 0.17, 1.7, 12], "900 K": [0.014, 0.14, 1.3, 10]}, "conductivity_over_relaxation_time_by_axis_1e18_per_ohm_m_s": {"a": {"300 K": [0.029, 0.29, 2.7, 19], "600 K": [0.024, 0.23, 2.3, 17], "900 K": [0.019, 0.19, 1.8, 15]}, "c": {"300 K": [0.0097, 0.096, 0.79, 1.2], "600 K": [0.0055, 0.054, 0.46, 1.3], "900 K": [0.0032, 0.032, 0.29, 1.4]}}, "fermi_level_below_the_valence_band_top_eV": {"300 K": [-0.09, -0.03, 0.05, 0.2], "600 K": [-0.25, -0.13, 0.0, 0.18], "900 K": [-0.44, -0.26, -0.08, 0.15]}, "conductivity_mass_in_electron_masses": {"300 K": [1.3, 1.3, 1.4, 2.2], "600 K": [1.6, 1.6, 1.7, 2.4], "900 K": [2.0, 2.0, 2.1, 2.7]}, "seebeck_mass_in_electron_masses": {"300 K": [1.3, 1.3, 1.3, 1.7], "600 K": [1.4, 1.4, 1.5, 1.7], "900 K": [1.6, 1.6, 1.6, 1.6]}, "highest_power_factor_over_relaxation_time_1e10_W_per_m_K2_s": {"300 K": 4.7, "600 K": 12, "900 K": 18}, "doping_at_that_power_factor_per_cm3": {"300 K": 1e+20, "600 K": 4e+20, "900 K": 6e+20}, "seebeck_coefficient_at_that_power_factor_microvolt_per_K": {"300 K": 128, "600 K": 148, "900 K": 165}, "gap_of_these_bands_eV": 4.29}, "ground_state": {"method": "r²SCAN+rVV10", "program": "dft", "energy_above_hull_meV_per_atom": 1, "magnetic_order": "none"}, "notes_on_the_results": {"notes": ["The bands have a gap of 4.29 eV, against a gap of 4.29 eV without spin–orbit coupling.", "Within 0.3 eV of their top, the valence bands have maxima at Γ (one valley)."]}, "run_times": {"this_property": ["r²SCAN single point, 2 runs (10 atoms): 5 s (81 k-points) and 9 s (320 k-points) on 4 vCPUs (AMD EPYC).", "r²SCAN single point with band energies, 3 runs (10 atoms, 81 k-points): from 7 s (bands at 33 k-points) to 11 s (bands at 99 k-points) on 4 vCPUs (AMD EPYC), summing to 25 s.", "r²SCAN+SOC single point with band energies, 2 runs (10 atoms, 81 k-points): 8 s (bands at 56 k-points) and 31 s (bands at 250 k-points) on 16 vCPUs (AMD EPYC).", "BoltzTraP2, band interpolation and Boltzmann transport (10 atoms, 5 bands, 266 irreducible k-points): 4 s on 4 vCPUs (Intel Xeon).", "BoltzTraP2, band interpolation and search for valleys (10 atoms, 5 bands, 266 irreducible k-points): 2 s on 4 vCPUs (Intel Xeon).", "Together these used 13 vCPU-minutes."]}}